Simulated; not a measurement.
{"formula": "NiMnO2F2", "space_group": "P2/c", "property": "surface energy and band edges", "of": {"face": "(1 0 0)", "termination": "half a plane of F, with half a plane of Ni at 1.09 Å, half a plane of F at 2.18 Å and O at 2.33 Å beneath it as cut"}, "method": {"name": "r²SCAN+U (U = 2.4 eV on Ni and 1.7 eV on Mn) on a slab, with HSE06 for the band edges that are marked so", "program": "dft", "known_error": "Magnets with a gap are untested, and on ten faces of other crystals ionisation energies were on average 0.8 eV too low in r²SCAN and 0.4 eV off in HSE06, and up to 1.7 and 1.1 too low. No slab in those tests had a U."}, "notes": ["The slab was started in the crystal's magnetic order, and no other was tried at the face.", "The band edges are the crystal's own, and leave out the face's states in the gap.", "The moments are sizes, for each element's outermost atoms, however deep those lie. Each is within a sphere whose radius is about 0.4 of its atom's shortest bond, so a change in that bond at the face changes the value by that alone.", "The cut isn't flat, but goes round some atoms.", "The cut breaks 7.4 Mn–F (1.98 Å) and 7.4 Ni–O (1.97 Å) bonds per nm², for the two new faces together.", "With a U, the d or f electrons at a face may have several states, and no other was sought.", "The slab is bare and stoichiometric. A learned potential (PET-OMat) chose its cut and starting positions, from which r²SCAN+U relaxed it, with its middle held. A reconstruction may have been missed.", "The remaining notes are on the crystal's structure and ground state.", "In our tests on oxides, the gap in r²SCAN with a U missed measured ones by 0.5 eV on average, and was about as often too wide as too narrow.", "r²SCAN+U can choose the wrong magnetic order, or give one to a crystal that really has none."], "structure": {"cell": {"a": 4.48, "b": 5.483, "c": 4.939, "beta": 89.86}, "sites": [["Ni", "2e", 0, 0.1668, 0.25], ["Mn", "2f", 0.5, 0.6163, 0.25], ["O", "4g", 0.2779, 0.3928, 0.4291], ["F", "4g", 0.2432, 0.1228, 0.9018]], "relaxed_in": "r²SCAN+U (U = 2.4 eV on Ni and 1.7 eV on Mn)", "starting_structure": "a calculated one, made by putting other elements into a structure from the Materials Project or the Crystallography Open Database and relaxing it with the learned potential PET-OMat", "slab": {"atoms": 120, "thickness_A": 22.4, "surface_cell": {"a": 4.94, "b": 10.96, "gamma": 90.0}}}, "values": {"surface_energy_J_per_m2": 1.1, "ionisation_energy_eV": 8.34, "electron_affinity_eV": 6.07, "ionisation_energy_hse06_eV": 9.18, "electron_affinity_hse06_eV": 5.75, "gap_at_face_eV": 1.92, "filled_surface_states_above_valence_top_eV": 0.17, "empty_surface_states_below_conduction_bottom_eV": 0.17, "tensile_surface_stress_averaged_over_directions_N_per_m": -0.9, "outer_atoms_move_out_from_slab_middle_A": {"F": -0.11}, "moment_within_spheres_of_topmost_atoms_μB": {"Ni": 1.69, "Mn": 2.46}, "their_moment_within_spheres_in_the_crystal_μB": {"Ni": 1.72, "Mn": 2.51}}, "ground_state": {"method": "r²SCAN+U", "program": "dft", "energy_above_hull_meV_per_atom": 42, "magnetic_order": "antiferromagnetic"}, "run_times": {"this_property": ["The learned potential PET-OMat, first guess at the structure, which DFT may not use (24 atoms): 10 s on 4 vCPUs (AMD EPYC).", "The learned potential PET-OMat, screening and relaxations of candidate slabs, 4 runs: from 93 s (at most 96 atoms, 1 face) to 4.3 min (at most 200 atoms, 4 faces) on 16 vCPUs, summing to 11 min.", "r²SCAN+U relaxation in a fixed cell, 6 runs (spin-polarised, cell with vacuum): from 22 s (24 atoms, 16 k-points, 4 steps) to 5.8 min (120 atoms, 8 k-points, 4 steps) on 16 vCPUs, summing to 15 min.", "r²SCAN+U single point, 11 runs (spin-polarised): from 6 s (24 atoms, 60 k-points) to 4.4 min (120 atoms, 10 k-points, cell with vacuum) on 16 vCPUs, summing to 14 min.", "r²SCAN+U single point (24 atoms, 9 k-points, spin-polarised, cell with vacuum): 30 s on 4 vCPUs (Intel Xeon).", "r²SCAN+U single point with band energies, 3 runs (spin-polarised, cell with vacuum): from 72 s (48 atoms, 25 k-points, bands at 46 k-points) to 12 min (120 atoms, 10 k-points, bands at 18 k-points) on 16 vCPUs, summing to 21 min.", "r²SCAN+U single point with band energies (24 atoms, 30 k-points, bands at 1 k-point, spin-polarised): 16 s on 4 vCPUs (Intel Xeon).", "HSE06 single point with band energies (24 atoms, 30 k-points, bands at 6 k-points, spin-polarised): 38 s on 16 vCPUs (AMD EPYC).", "HSE06 single point, 3 runs (spin-polarised, cell with vacuum): from 66 s (24 atoms, 9 k-points) to 11 min (72 atoms, 6 k-points) on 16 vCPUs (Intel Xeon), summing to 17 min.", "Together these used 21 vCPU-hours.", "These runs were for 3 cuts of its faces together."]}}